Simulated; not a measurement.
{"formula": "Li2Ti2CoRhSi2", "space_group": "P-4m2", "property": "refractive index and optical absorption", "method": {"name": "r²SCAN by independent particles, moved to HSE06's gap, without excitons, local fields, phonons or spin–orbit coupling", "program": "dft", "known_error": "In our tests on 54 crystals with direct gaps over 1.2 eV, it missed the refractive index measured below the gap by 3% on average, while Abbe numbers were about a quarter too high, and absorption near the edge was often only half the measured."}, "notes": ["The onsets share the error of HSE06's gap. In our tests on eight compounds of Cr, Fe, Co or Ni without moments, HSE06's gap was always wider than the measured one, by 0.5 to 2.3 eV, about as much as it lay above plain r²SCAN's.", "Coordinates of k are in the reciprocal axes of the conventional cell.", "The remaining notes are on the crystal's structure and ground state.", "r²SCAN puts the magnetic metals Cr, Fe and Co too low in energy beside many of their compounds, so one that has been made can seem unstable, most of all where that element is among its competing phases.", "In an intermetallic compound, boride, carbide or silicide of a transition metal, the gap in r²SCAN can be too wide as well as too narrow."], "caution": "Some of these results are doubtful; see the notes after them.", "structure": {"cell": {"a": 4.106, "c": 5.857}, "sites": [["Li", "1a", 0, 0, 0], ["Li", "1c", 0.5, 0.5, 0.5], ["Ti", "2g", 0, 0.5, 0.2375], ["Co", "1b", 0.5, 0.5, 0], ["Rh", "1d", 0, 0, 0.5], ["Si", "2g", 0, 0.5, 0.7578]], "relaxed_in": "r²SCAN", "starting_structure": "a calculated one from the Open Quantum Materials Database"}, "values": {"refractive_index_at_long_wavelengths": 4.12, "electronic_permittivity": 16.9, "refractive_index_at_589_nm": 5.64, "refractive_index_at_589_nm_by_polarisation": {"across c": 5.61, "along c": 5.69}, "birefringence_at_long_wavelengths": 0.034, "birefringence_at_589_nm": 0.074, "abbe_number": null, "onset_of_direct_absorption_at_1_per_μm_eV": 2.09, "onset_above_band_gap_eV": 0.48, "onset_of_direct_absorption_at_10_per_μm_eV": 2.22, "direct_absorption_at_589_nm_per_μm": 1.3, "efficiency_of_an_ideal_solar_cell_0.5_μm_thick_by_direct_absorption_percent": 15.1}, "ground_state": {"method": "r²SCAN", "program": "dft", "energy_above_hull_meV_per_atom": 7, "magnetic_order": "none"}, "notes_on_the_results": {"notes": ["Every transition is moved up by 0.48 eV, which makes the least direct gap 2.07 eV, as in HSE06. The band gap in HSE06 is 1.62 eV, and without phonons nothing is absorbed between the two.", "The transition across r²SCAN's least direct gap, at a point near k = (0.26, 0.26, 0), is weak: its Kane energy 2|p|²/m is 0.18 eV, as a mean over polarisations (0.27 across c and 0.00 along c). The first transition at that point whose mean Kane energy is 1 eV or more lies 0.60 eV higher.", "The polarisations' onsets lie close together: their spread, from where one reaches 1 per μm to where all do, is 0.06 eV.", "Up to 9 eV, the mean ε₂, smoothed by 0.1 eV, has peaks of 36 at 2.9 eV, 22 at 4.5 eV and 12 at 6.2 eV.", "Light of 589 nm lies above the direct gap, so the index there is the real part of a complex one, which we haven't tested and which can change fast with the wavelength. The mean index rises by 1.4239 from 656 to 486 nm, for an Abbe number of 3.3, which doesn't count, since the crystal absorbs at or near those wavelengths.", "Sunlight (AM1.5G) offers 24.9 mA/cm² above the band gap of 1.62 eV, of which a film 500 nm thick on a mirror, with no reflection at its front, absorbs 12.6 by direct transitions. With only the radiative loss of a perfect absorber with that gap, a film's efficiency would be 15.1%. With so indirect a gap a real film also absorbs with a phonon's help, as silicon does, and could be far more efficient."]}, "run_times": {"this_property": ["HSE06 single point with band energies (8 atoms, 245 k-points, bands at 7 k-points): 28 s on 16 vCPUs (Intel Xeon).", "r²SCAN single point with independent-particle optics (8 atoms, 150 k-points, 75-point k-mesh for the optics, 79 bands, k·p interpolation between the k-points): 46 s on 4 vCPUs (Intel Xeon).", "r²SCAN single point with independent-particle optics (8 atoms, 150 k-points, 1 k-point for the optics, 32 empty bands): 18 s on 4 vCPUs (Intel Xeon).", "Together these used 12 vCPU-minutes."]}}